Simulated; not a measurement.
{"formula": "Ba2Ru4Ge3As", "space_group": "Amm2", "property": "electric field gradients and quadrupole couplings", "method": {"name": "r²SCAN", "program": "dft", "known_error": "In our tests on 74 crystals, 83 quadrupole couplings of various elements lay typically 10% from the measured ones, and within 25% four times in five, though small ones can be far off."}, "notes": ["The gradients are for atoms at rest. Vzz is the tensor's principal value of largest size. A coupling is the size of eQVzz/h, for the isotope's tabulated quadrupole moment Q (Stone, IAEA, INDC(NDS)-0833, 2021). A site's number counts its element's sites in the structure's order."], "structure": {"cell": {"a": 6.119, "b": 6.128, "c": 11.303}, "sites": [["Ba", "2a", 0, 0, 0], ["Ba", "2b", 0.5, 0, 0.5028], ["Ru", "8f", 0.251, 0.2448, 0.2499], ["Ge", "2a", 0, 0, 0.3517], ["Ge", "2a", 0, 0, 0.6578], ["Ge", "2b", 0.5, 0, 0.8408], ["As", "2b", 0.5, 0, 0.1512]], "relaxed_in": "r²SCAN", "starting_structure": "a calculated one, made by putting other elements into a structure from the Materials Project or the Crystallography Open Database and relaxing it with the learned potential PET-OMat"}, "values": {"sites": {"Ba1": {"Vzz_1e21_V_per_m2": -15.2, "asymmetry": 0.17, "isotope": "137Ba", "quadrupole_coupling_size_MHz": 86.9, "highest_NQR_line_MHz": 43.6}, "Ba2": {"Vzz_1e21_V_per_m2": -14.7, "asymmetry": 0.16, "isotope": "137Ba", "quadrupole_coupling_size_MHz": 83.9, "highest_NQR_line_MHz": 42.1}, "Ru": {"Vzz_1e21_V_per_m2": 5.56, "asymmetry": 0.02, "isotope": "101Ru", "quadrupole_coupling_size_MHz": 61.8, "highest_NQR_line_MHz": 18.5}, "Ge1": {"Vzz_1e21_V_per_m2": 7.9, "asymmetry": 0.05, "isotope": "73Ge", "quadrupole_coupling_size_MHz": 37.4, "highest_NQR_line_MHz": 6.24}, "Ge2": {"Vzz_1e21_V_per_m2": 11.0, "asymmetry": 0.08, "isotope": "73Ge", "quadrupole_coupling_size_MHz": 52.0, "highest_NQR_line_MHz": 8.66}, "Ge3": {"Vzz_1e21_V_per_m2": 11.8, "asymmetry": 0.02, "isotope": "73Ge", "quadrupole_coupling_size_MHz": 56.0, "highest_NQR_line_MHz": 9.33}, "As": {"Vzz_1e21_V_per_m2": 4.44, "asymmetry": 0.3, "Vzz_axis": "along c", "isotope": "75As", "quadrupole_coupling_size_MHz": 33.4, "highest_NQR_line_MHz": 16.9}}}, "ground_state": {"method": "r²SCAN", "program": "dft", "energy_above_hull_meV_per_atom": 19, "magnetic_order": "none"}, "notes_on_the_results": {"notes": ["By Löwdin's projections, As's p orbital along the axis of Vzz holds 1.17 electrons, and the two across it 1.15 each on average. These counts move charge from anions to cations, so they compare only between sites with like neighbours, and to about 0.03 electron. In our tests an imbalance of under 0.2 electron followed the gradient poorly.", "At Ba1, Ba2, Ru, Ge1, Ge2 and Ge3, a coarser mesh of k-points may change the gradient by up to a quarter, or by 0.04 × 10²¹ V/m² where it is small."]}, "run_times": {"this_property": ["r²SCAN single point with electric field gradients, 2 runs (10 atoms): 32 s (896 k-points) and 52 s (1,890 k-points) on 16 vCPUs (AMD EPYC).", "r²SCAN single point (10 atoms, 448 k-points): 64 s on 4 vCPUs (AMD EPYC).", "Together these used 27 vCPU-minutes."]}}